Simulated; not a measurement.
{"material": "amorphous SiO₂/largely crystalline HfO₂ with an oxide layer of 50% Ba and 50% V", "family": "dipole layers between amorphous silica and largely crystalline hafnia", "design": {"dopant": "Ba", "codopant": "V", "share": 50}, "added_cations_1e14_per_cm2": {"Ba": 3.63, "V": 3.63}, "method": "Learned potentials made this structure. NEP89 quenched the two films, and PET-MAD relaxed them, and then, with every mass set to 25 u, melted the middle of the stack at 5000 K, held it at 3200 K for 4.5 ps, cooled it to 1400 K in 9 ps and then to 100 K, and relaxed it. r²SCAN at 500 eV (PAW, Γ point, dipole correction) then relaxed it for up to 12 steps, towards 0.12 eV/Å. Atoms tagged 0 stayed where the potentials put them, and those tagged 2 moved as one body. The undoped stacks' and crystalline oxides' values were calculated beforehand in the DFT code, with the same PAW files. A threshold shift is the vacuum step of a blank, which is the same stack with a layer of HfO₂, less this stack's.", "check_against_measurements": "This method missed its check: for six elements, differences between mean shifts were 0.32 V off, where 0.25 was allowed and predicting no change gives 0.44. That supports a large change's direction, and not its size. The other quantities are unchecked. No measured shift was compared for Ba. No measured shift was compared for V.", "limits": "There is no silicon channel, gate metal or fixed charge, and the layer was put at the interface by hand. The potentials have no explicit long-range electrostatics. PET-MAD's energies favour large dipoles more than r²SCAN's do, so it probably exaggerates differences between layers. The slab's free faces can set its gap. The melt's height is fixed by an assumed volume for each oxide, which the added thickness mostly repeats.", "note": "This is one small glass. Its step scatters from glass to glass by 0.6 to 1.2 V, depending on the layer, so only the mean of many is a prediction. A state's shares are as the DFT code divides it among the atoms, and another division would give other shares.", "zero_of_the_shifts": "The blank only adds HfO₂ to HfO₂, which should shift nothing, yet its vacuum step lies 0.26 ± 0.05 V from that of the stack with no layer, for an unknown cause. So the zero of these shifts is unsure by about that much, and those from the blank were mostly more negative than the measured ones.", "threshold_shift_of_all_cells_V": {"mean": -0.621, "standard_error": 0.083, "cells": 127, "mean_from_the_stack_with_no_layer": -0.362}, "r2SCAN": {"vacuum_step_hafnia_less_silica_eV": 0.193, "slab_gap_eV": 2.843, "highest_filled_state_shares": {"O": 0.95, "Si": 0.0, "Hf": 0.04, "V": 0.0, "Ba": 0.0}, "lowest_empty_state_shares": {"O": 0.28, "Si": 0.0, "Hf": 0.02, "V": 0.7, "Ba": 0.01}, "threshold_shift_V": -2.117, "largest_force_left_eV_per_angstrom": 0.109, "dopants": {"Ba": {"effective_coordination_number": 6.46, "oxygen_bond_angstrom": 2.727, "share_of_its_oxygens_on_Si": 0.22, "share_of_its_oxygens_on_Hf": 0.59}, "V": {"effective_coordination_number": 3.75, "oxygen_bond_angstrom": 1.704, "share_of_its_oxygens_on_Si": 0.07, "share_of_its_oxygens_on_Hf": 0.53}}, "Si_O_Si_bridges": 47, "oxygens_on_one_Si": 2, "O_O_bonds": 0}, "structure_from_the_learned_potentials": {"cell_angstrom": [10.5, 10.5, 30.0], "elements": "O O O O O Si O Si O O O O Si O Si O Si O Si O O O O Si O Si Si Si O Si O O O Si O Si Si O Si Si O O Si O O Si O Si O O O O O O O Si Si O O O O Si O O O O O O Si O O Si O O O O Hf O Hf Hf Hf Hf O O O O O O O Hf O O O O O O Hf O Hf Hf O O O O O O Hf O O O O Hf O Hf O O O Hf O Hf O O O O Hf O O O O O Hf Hf Hf O O Hf Hf O O Hf O Hf Hf Hf V O V Ba Ba O O V O O O Ba Ba O O O O V O O O O", "tags": "1110100010101001100111111110100100011111110100100011001110100000010000101121112222212122212111212212111121221121212122222211221222121111121121121111111111111111111111", "positions_angstrom": [[3.797, 2.029, 10.002], [2.613, 7.729, 9.928], [5.913, 5.692, 11.561], [7.817, 4.798, 8.008], [0.106, 4.235, 12.148], [1.522, 1.25, 6.257], [5.402, 3.393, 7.751], [4.64, 0.647, 6.388], [6.111, 10.214, 12.984], [2.52, 8.545, 5.437], [4.187, 4.712, 9.779], [1.077, 5.396, 6.738], [4.315, 0.621, 9.383], [9.558, 6.74, 7.969], [8.636, 4.002, 6.852], [9.571, 0.918, 9.46], [3.124, 7.662, 11.47], [3.071, 0.876, 6.143], [10.462, 2.067, 8.611], [4.403, 8.613, 11.769], [2.054, 8.28, 12.476], [7.605, 6.748, 9.815], [3.972, 0.876, 12.368], [9.846, 5.505, 11.534], [10.162, 1.612, 11.888], [0.47, 8.395, 12.247], [4.943, 10.127, 11.889], [1.106, 8.886, 6.155], [8.358, 5.695, 12.197], [4.436, 5.568, 5.756], [0.708, 10.421, 5.694], [0.643, 2.922, 9.825], [4.964, 9.688, 5.755], [10.241, 6.297, 6.55], [1.336, 2.779, 5.652], [7.548, 9.391, 12.906], [4.48, 5.01, 11.335], [8.339, 10.297, 11.784], [3.558, 2.256, 11.59], [9.666, 0.326, 11.013], [3.375, 6.096, 11.785], [9.589, 5.098, 9.991], [2.011, 4.146, 6.284], [0.187, 9.556, 11.119], [1.316, 8.785, 7.781], [4.153, 4.334, 8.236], [1.116, 4.25, 17.08], [5.995, 3.208, 6.227], [0.04, 7.7, 5.772], [4.352, 5.691, 7.377], [0.041, 6.941, 11.637], [10.304, 8.685, 13.653], [7.597, 3.036, 6.121], [9.241, 5.176, 5.882], [2.985, 10.207, 9.356], [0.589, 2.853, 11.44], [7.232, 6.577, 11.373], [9.753, 3.099, 7.593], [7.142, 7.973, 12.142], [5.626, 4.54, 5.362], [3.855, 8.33, 7.676], [4.02, 8.399, 6.046], [4.667, 7.1, 5.31], [5.421, 1.825, 5.623], [1.115, 1.322, 7.802], [5.429, 0.03, 10.4], [2.792, 3.655, 7.637], [5.012, 0.698, 7.973], [2.661, 8.774, 8.698], [3.067, 4.83, 5.242], [2.072, 2.616, 12.003], [8.626, 5.834, 8.938], [4.253, 0.558, 18.747], [5.813, 0.743, 21.157], [2.334, 2.196, 24.757], [8.101, 8.951, 19.076], [4.113, 5.094, 20.487], [5.934, 5.489, 21.175], [7.584, 8.593, 24.33], [2.332, 6.007, 23.234], [0.584, 8.594, 24.332], [0.584, 3.343, 24.332], [7.584, 7.12, 22.942], [9.914, 0.306, 15.753], [0.583, 9.845, 22.747], [4.352, 8.655, 17.48], [0.584, 1.872, 22.942], [5.835, 7.448, 24.756], [0.584, 4.595, 22.749], [6.207, 7.912, 18.557], [9.332, 9.887, 24.703], [7.116, 4.031, 18.675], [2.319, 0.567, 21.14], [6.335, 6.634, 16.996], [9.333, 2.196, 24.755], [9.416, 0.305, 21.145], [4.084, 8.593, 24.333], [7.583, 1.871, 22.941], [9.331, 7.212, 18.489], [5.833, 6.007, 23.234], [4.498, 5.308, 14.124], [7.919, 1.047, 19.209], [1.52, 5.336, 14.699], [4.697, 6.426, 19.058], [2.333, 7.447, 24.758], [9.14, 3.383, 20.782], [5.832, 0.758, 23.231], [9.333, 7.446, 24.757], [3.29, 3.087, 15.047], [7.558, 6.586, 19.314], [4.081, 4.593, 22.751], [0.381, 4.698, 20.542], [7.583, 9.844, 22.746], [8.11, 3.286, 17.056], [4.082, 9.843, 22.748], [6.552, 9.804, 17.369], [2.331, 9.888, 24.706], [2.333, 0.758, 23.232], [0.584, 7.121, 22.943], [9.334, 0.758, 23.231], [5.833, 2.197, 24.756], [5.833, 4.639, 24.708], [0.226, 7.916, 19.602], [3.671, 5.249, 16.651], [7.583, 3.343, 24.332], [4.084, 1.871, 22.943], [9.821, 5.261, 18.901], [4.083, 7.12, 22.946], [7.581, 4.594, 22.749], [2.33, 4.638, 24.709], [7.435, 10.172, 20.601], [9.334, 6.008, 23.233], [7.787, 4.912, 20.491], [0.422, 0.165, 18.992], [6.391, 4.016, 16.125], [0.913, 9.576, 20.559], [4.072, 10.138, 20.612], [9.333, 4.636, 24.705], [9.631, 2.121, 17.758], [8.514, 0.151, 17.424], [5.834, 9.889, 24.705], [9.875, 1.813, 19.744], [5.422, 4.925, 17.662], [4.084, 3.343, 24.333], [4.861, 10.252, 17.332], [9.133, 8.669, 16.846], [0.29, 5.082, 15.965], [2.236, 2.015, 17.642], [7.191, 6.415, 14.745], [9.198, 4.356, 15.669], [7.476, 1.542, 16.378], [10.183, 9.187, 15.434], [4.255, 3.83, 19.045], [4.276, 0.557, 16.016], [2.71, 8.768, 20.089], [5.677, 2.097, 14.502], [2.31, 7.279, 17.923], [10.404, 6.576, 16.681], [4.488, 3.524, 12.043], [5.726, 8.896, 20.257], [1.039, 2.983, 19.81], [3.243, 4.751, 15.037], [9.345, 5.971, 21.227], [2.219, 5.655, 20.908], [7.951, 9.065, 14.39], [1.197, 8.923, 15.961]]}, "structure_after_r2SCAN": {"cell_angstrom": [10.5, 10.5, 30.0], "elements": "O O O O O Si O Si O O O O Si O Si O Si O Si O O O O Si O Si Si Si O Si O O O Si O Si Si O Si Si O O Si O O Si O Si O O O O O O O Si Si O O O O Si O O O O O O Si O O Si O O O O Hf O Hf Hf Hf Hf O O O O O O O Hf O O O O O O Hf O Hf Hf O O O O O O Hf O O O O Hf O Hf O O O Hf O Hf O O O O Hf O O O O O Hf Hf Hf O O Hf Hf O O Hf O Hf Hf Hf V O V Ba Ba O O V O O O Ba Ba O O O O V O O O O", "tags": "1110100010101001100111111110100100011111110100100011001110100000010000101121112222212122212111212212111121221121212122222211221222121111121121121111111111111111111111", "positions_angstrom": [[3.756, 2.054, 9.995], [2.582, 7.742, 9.929], [5.867, 5.696, 11.522], [7.817, 4.798, 8.008], [0.089, 4.319, 12.155], [1.522, 1.25, 6.257], [5.402, 3.393, 7.751], [4.64, 0.647, 6.388], [6.061, 10.27, 12.974], [2.52, 8.545, 5.437], [4.151, 4.715, 9.773], [1.077, 5.396, 6.738], [4.296, 0.65, 9.383], [9.558, 6.74, 7.969], [8.636, 4.002, 6.852], [9.595, 0.909, 9.457], [3.097, 7.687, 11.474], [3.071, 0.876, 6.143], [10.462, 2.067, 8.611], [4.373, 8.651, 11.733], [2.063, 8.313, 12.497], [7.558, 6.724, 9.773], [3.901, 0.899, 12.358], [9.809, 5.606, 11.592], [10.035, 1.722, 11.878], [0.476, 8.497, 12.429], [4.893, 10.167, 11.891], [1.106, 8.886, 6.155], [8.284, 5.726, 12.177], [4.436, 5.568, 5.756], [0.708, 10.421, 5.694], [0.598, 2.963, 9.818], [4.964, 9.688, 5.755], [10.241, 6.297, 6.55], [1.336, 2.779, 5.652], [7.477, 9.425, 12.822], [4.429, 5.03, 11.332], [8.254, 10.341, 11.696], [3.493, 2.278, 11.587], [9.626, 0.381, 11.041], [3.334, 6.118, 11.778], [9.632, 5.22, 10.024], [2.011, 4.146, 6.284], [0.173, 9.654, 11.294], [1.316, 8.785, 7.781], [4.153, 4.334, 8.236], [1.069, 4.468, 17.005], [5.995, 3.208, 6.227], [0.04, 7.7, 5.772], [4.352, 5.691, 7.377], [-0.068, 7.06, 11.847], [10.511, 8.835, 13.907], [7.597, 3.036, 6.121], [9.241, 5.176, 5.882], [2.978, 10.219, 9.328], [0.522, 2.923, 11.441], [7.17, 6.602, 11.336], [9.753, 3.099, 7.593], [7.05, 8.039, 12.006], [5.626, 4.54, 5.362], [3.855, 8.33, 7.676], [4.02, 8.399, 6.046], [4.667, 7.1, 5.31], [5.421, 1.825, 5.623], [1.115, 1.322, 7.802], [5.402, 0.08, 10.409], [2.792, 3.655, 7.637], [5.012, 0.698, 7.973], [2.661, 8.774, 8.698], [3.067, 4.83, 5.242], [1.999, 2.617, 11.982], [8.626, 5.834, 8.938], [4.539, 0.831, 18.869], [6.157, 1.078, 21.306], [2.67, 2.597, 24.922], [8.31, 9.254, 19.189], [4.423, 5.361, 20.707], [6.235, 5.893, 21.338], [7.92, 8.994, 24.495], [2.668, 6.408, 23.4], [0.92, 8.995, 24.498], [0.92, 3.744, 24.497], [7.92, 7.521, 23.107], [10.053, 0.542, 15.772], [0.919, 10.246, 22.913], [4.521, 8.868, 17.695], [0.92, 2.273, 23.107], [6.171, 7.849, 24.921], [0.92, 4.996, 22.914], [6.465, 8.165, 18.709], [9.668, 10.288, 24.868], [7.414, 4.39, 18.679], [2.722, 1.022, 21.312], [6.479, 6.891, 17.12], [9.669, 2.597, 24.921], [9.725, 0.759, 21.25], [4.42, 8.994, 24.498], [7.919, 2.272, 23.107], [9.668, 7.657, 18.615], [6.169, 6.408, 23.399], [4.565, 5.547, 14.21], [8.148, 1.301, 19.277], [1.664, 5.649, 14.715], [4.971, 6.672, 19.242], [2.669, 7.848, 24.923], [9.399, 3.804, 20.76], [6.169, 1.159, 23.397], [9.67, 7.847, 24.922], [3.344, 3.357, 15.164], [7.947, 6.836, 19.334], [4.418, 4.994, 22.916], [0.72, 5.062, 20.732], [7.919, 10.245, 22.911], [8.206, 3.581, 16.988], [4.418, 10.244, 22.914], [6.716, 10.016, 17.448], [2.667, 10.289, 24.871], [2.669, 1.159, 23.398], [0.92, 7.522, 23.108], [9.67, 1.159, 23.396], [6.17, 2.598, 24.922], [6.169, 5.04, 24.873], [0.419, 8.622, 19.702], [3.786, 5.477, 16.813], [7.92, 3.744, 24.498], [4.42, 2.272, 23.108], [10.782, 6.023, 19.081], [4.419, 7.52, 23.111], [7.917, 4.995, 22.914], [2.667, 5.039, 24.874], [7.744, 10.481, 20.738], [9.67, 6.408, 23.398], [8.033, 5.27, 20.648], [0.906, 0.764, 19.159], [6.408, 4.235, 16.197], [1.24, 10.116, 20.731], [4.401, 10.478, 20.785], [9.669, 5.037, 24.871], [9.697, 2.423, 17.746], [8.601, 0.473, 17.435], [6.17, 10.29, 24.87], [10.088, 2.198, 19.727], [5.599, 5.19, 17.803], [4.42, 3.743, 24.498], [5.012, 10.453, 17.457], [9.305, 8.997, 16.95], [0.362, 5.431, 15.93], [2.601, 2.467, 17.865], [7.149, 6.606, 14.795], [9.225, 4.748, 15.628], [7.554, 1.802, 16.355], [10.487, 9.428, 15.651], [4.538, 4.088, 19.256], [4.375, 0.744, 16.146], [2.981, 9.15, 20.342], [5.656, 2.293, 14.575], [2.5, 7.481, 18.317], [10.561, 6.923, 16.688], [4.404, 3.557, 12.058], [6.021, 9.192, 20.41], [1.266, 3.384, 19.873], [3.332, 5.022, 15.18], [9.603, 6.311, 21.346], [2.575, 6.003, 21.103], [7.949, 9.039, 14.252], [1.472, 9.293, 16.283]]}, "run_times": ["melt and quench of 2 cells with the learned potential PET-MAD, 64 runs (166 atoms): 2,913 to 5,235 s each on 4 vCPUs (AMD EPYC, Intel Xeon).", "r²SCAN relaxation, 128 runs (166 atoms): 122 to 1,188 s each on 16 vCPUs (AMD EPYC, Intel Xeon).", "HSE06 single point, 4 runs (166 atoms): 581 to 1,053 s each on 16 vCPUs (AMD EPYC)."]}